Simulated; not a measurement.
{"film": "amorphous Ga–Zn oxide (Ga:Zn = 5:1)", "defect": "one H in an oxygen vacancy", "method": "Plane-wave PAW DFT in VASP 6.6.1, with the potentials In_d, Ga_d_GW, Zn, O and H, at 450 eV, in a periodic amorphous cell of about 72 metal atoms, made self-consistent at the one k-point (¼, ¼, ¼). Each run begins with a rough one in PBEsol, which in a charged cell gives a BRMIX warning, as it starts from neutral atoms. Every run is a single point at a structure that r²SCAN relaxed in our DFT code, in a cell that a learned potential had quenched. A defect's structure is a minimum from a search about one site. It needn't be the lowest there, nor its charge the stable one. The cell has one defect for about 100 O, and a uniform background cancels any charge. Its O are matched to the perfect film's by the least movement, which also names any vacant site, and a distance from the defect is from the nearest of that site and its H. r²SCAN and LAK are meta-GGAs, and HSE06 is a screened hybrid. A hyperfine coupling, as ESR or ENDOR sees it, is between the cell's one unpaired electron and a nucleus, with the atoms at rest, scalar relativity and no spin–orbit coupling. It has an isotropic (Fermi contact) part and a dipolar one, and its principal values include both. The core's polarisation is included for O, and left out for the metals. The nuclear g-factors are 5.586 for ¹H, −0.758 for ¹⁷O, 1.231 for ¹¹⁵In, 1.344 for ⁶⁹Ga and 0.350 for ⁶⁷Zn, from PySCF's table. An atom's spin is that within its own sphere, so the atoms' spins add up to less than one, and H's small sphere holds only about 37% of a neutral H atom's. The spread is the share of the atoms over which the spin lies, by the participation ratio of their spins' sizes. The pattern's standard deviation is that in field of all the ESR lines together, resolved splittings included, from the couplings of all the cell's In, Ga and H, taken as those isotopes, over all directions, at a g of 2 and in a much greater field. It isn't one line's width, and where one nucleus gives most of it, ESR may see separate lines. In, Ga and Zn count as bonded to O within 2.65, 2.35 and 2.5 Å, and to H within 2.45, 2.2 and 2.25, and H to O within 1.3.", "film's_making": "The film is modelled by 8 cubic, periodic and stoichiometric cells of 174 atoms, with no surface and no hydrogen of their own. A learned potential cooled each from a melt, at 10 K/ps from 1,900 to 700 K, at no pressure. r²SCAN relaxed the cells to zero pressure, though a cube keeps a shear stress of about 1 GPa, and aged them: it put a vacancy (neutral, and +2) or a proton at each O, or a hydride beside each metal atom, relaxed, undid that and relaxed again, and kept any form that was over 0.04 eV lower with no O–O or metal–metal bond. A wider search can still find lower ones. A sputtered or ALD film isn't made so, and its structure may differ.", "known_errors": "Such a form is almost never the stable one, and many sites have none. Of about 2,100, 99% lay over the mean of the two neighbouring charges in HSE06, and a neutral H atom by 1.7 to 3.2 eV. In eight small radicals in r²SCAN, each element's largest principal values were on average within 3% of those of PySCF with all electrons. In another, whose spin lies in a p orbital of O, r²SCAN's isotropic part there was 50% too large, and HSE06's 4%. At a Zn with spin in its d shell, the core's term that is left out can exceed the isotropic coupling. In six defects' cells in r²SCAN, four k-points moved the largest isotropic coupling by at most 3%, though in three the gap closed, so a larger cell, which wasn't tried, might not hold the electron so. LAK's and HSE06's values are at r²SCAN's structure, and would differ at their own. No second code has repeated a film.", "lab_check": "Against the largest principal values at ten nuclei, of interstitial Zn in ZnSe, H in CaF₂, muonium in MgO and the radicals ZnH, GaO and InO, HSE06's median miss was 5%, with eight within 30%, which passes our bars of 15% and three quarters. r²SCAN's was 5%, and LAK's 6%. But the only Ga and In among them, in GaO and InO, were 46 and 68% too small in HSE06, 30 and 44% in r²SCAN, and 10 and 12% in LAK. We found no measured coupling of a vacancy, or in a film.", "series": "Hyperfine couplings: single H atoms in oxygen vacancies in amorphous Ga–Zn oxide (Ga:Zn = 5:1)", "cell": {"name": "cell 4, site 165", "atoms_with_no_defect": "Ga60 Zn12 O102", "side_Å": 12.78, "film's_density_g/cm³": 5.2}, "charge": "0", "hydrogen_is": "H on metal", "metals_about_the_vacant_site_in_the_perfect_film": "Ga3", "atoms_within_4_Å_of_the_defect_or_described_below,_by_their_numbers_in_this_cell,_xyz_in_Å": "the vacant site: 0.04 -0.10 0.22; H 173: 0.00 0.00 0.00; Ga 28: -1.32 0.99 0.18; Ga 43: 1.70 0.36 -0.42; O 159: 2.01 -0.55 1.48; Ga 40: 0.46 -1.21 2.33; O 94: 1.12 0.91 -2.13; O 95: -0.16 -2.46 1.24; O 110: -0.81 2.23 1.40; O 89: -2.74 -0.16 0.33; O 73: -1.38 2.10 -1.29; O 162: 2.00 1.95 0.50; O 153: -0.49 0.09 3.34; Ga 33: 0.70 -3.38 -0.18; O 82: 3.18 -0.65 -0.89; O 134: 1.44 -2.59 -1.81; Ga 0: -0.20 2.05 -2.83; O 79: -2.58 -1.23 -2.48; Zn 66: 0.69 3.46 1.38; Zn 69: 3.20 0.97 2.22; O 75: -1.05 -3.73 -0.79; Ga 5: -3.69 -0.42 -1.26; Ga 20: 1.78 -2.46 4.06; Zn 63: 4.84 -3.73 3.97; Ga 14: -2.28 0.31 3.99", "electrons": "one more than O²⁻, OH⁻, H⁻ and H₂ need", "spin's_spread": {"r²SCAN": 0.044, "LAK": 0.043, "HSE06": 0.04}, "atom_with_the_most_spin_in_its_sphere": {"r²SCAN": "Ga 20", "LAK": "Ga 20", "HSE06": "Ga 20"}, "nuclei,_which_are_any_H_and_the_atoms_with_the_most_spin_or_contact_density": [{"nucleus": "¹H of atom 173", "neighbours_(and_how_many_O_each_metal_has)": "Ga at 1.66 Å (3 O), Ga at 1.78 Å (4 O); nearest O at 2.56 and 2.57 Å", "spin_in_s,_p_and_d": {"r²SCAN": "0.001 0.000 0.000", "LAK": "0.001 0.000 0.000", "HSE06": "0.001 0.000 0.000"}, "isotropic_coupling_MHz": {"HSE06": 2.1}, "principal_values_MHz": {"HSE06": [1.0, 1.3, 4.2]}}, {"nucleus": "⁶⁹Ga of atom 20", "neighbours": "O at 1.80, 1.83 and 1.84 Å; nearest metal Ga at 2.51 Å", "from_the_defect_Å": 4.83, "in_the_perfect_film": "O at 1.80, 1.84, 1.87 and 1.88 Å; nearest metal Ga at 2.91 Å", "moved_from_there_Å": 0.35, "spin_in_s,_p_and_d": {"r²SCAN": "0.059 0.111 0.017", "LAK": "0.064 0.116 0.017", "HSE06": "0.065 0.120 0.019"}, "isotropic_coupling_MHz": {"HSE06": 1170}, "principal_values_MHz": {"HSE06": [1088, 1089, 1332]}}, {"nucleus": "⁶⁹Ga of atom 40", "neighbours": "O at 1.77, 1.89 and 1.90 Å; nearest metal Ga at 2.51 Å", "from_the_defect_Å": 2.41, "in_the_perfect_film": "O at 1.82, 1.82, 1.84 and 1.89 Å; nearest metal Ga at 2.91 Å", "moved_from_there_Å": 0.64, "spin_in_s,_p_and_d": {"r²SCAN": "0.031 0.076 0.027", "LAK": "0.032 0.080 0.026", "HSE06": "0.034 0.085 0.028"}, "isotropic_coupling_MHz": {"HSE06": 597}, "principal_values_MHz": {"HSE06": [527, 535, 727]}}, {"nucleus": "¹⁷O of atom 95", "neighbours_(and_how_many_O_each_metal_has)": "Ga at 1.77 Å (3 O), Ga at 1.89 Å (5 O)", "from_the_defect_Å": 2.58, "in_the_perfect_film": "Ga at 1.82 Å (4 O), Ga at 1.87 Å (4 O), Ga at 2.07 Å (5 O)", "moved_from_there_Å": 1.25, "spin_in_s,_p_and_d": {"r²SCAN": "0.003 0.122 0.000", "LAK": "0.004 0.118 0.000", "HSE06": "0.003 0.114 0.000"}, "isotropic_coupling_MHz": {"HSE06": -19.7}, "principal_values_MHz": {"HSE06": [2.7, 3.6, -65.4]}}, {"nucleus": "¹⁷O of atom 153", "neighbours_(and_how_many_O_each_metal_has)": "Ga at 1.90 Å (3 O), Ga at 1.91 Å (4 O), Ga at 1.92 Å (4 O)", "from_the_defect_Å": 3.18, "in_the_perfect_film": "Ga at 1.89 Å (4 O), Ga at 1.91 Å (4 O), Ga at 1.91 Å (4 O)", "moved_from_there_Å": 0.15, "spin_in_s,_p_and_d": {"r²SCAN": "0.006 0.050 0.000", "LAK": "0.006 0.053 0.000", "HSE06": "0.006 0.047 0.000"}, "isotropic_coupling_MHz": {"HSE06": -47.6}, "principal_values_MHz": {"HSE06": [-37.6, -37.9, -67.2]}}, {"nucleus": "⁶⁷Zn of atom 63", "neighbours": "O at 1.94, 1.98, 2.10, 2.10 and 2.36 Å; nearest metal Ga at 2.81 Å", "from_the_defect_Å": 7.09, "in_the_perfect_film": "O at 1.95, 1.95, 2.12, 2.13 and 2.33 Å; nearest metal Ga at 2.82 Å", "moved_from_there_Å": 0.06, "spin_in_s,_p_and_d": {"r²SCAN": "0.002 0.002 0.004", "LAK": "0.002 0.002 0.003", "HSE06": "0.002 0.002 0.002"}, "isotropic_coupling_MHz": {"HSE06": 6.6}, "principal_values_MHz": {"HSE06": [5.7, 5.9, 8.0]}}, {"nucleus": "⁶⁹Ga of atom 14", "neighbours": "O at 1.79, 1.84, 1.89 and 1.92 Å; nearest metal Ga at 3.01 Å", "from_the_defect_Å": 4.45, "in_the_perfect_film": "O at 1.78, 1.83, 1.90 and 1.91 Å; nearest metal Ga at 2.99 Å", "moved_from_there_Å": 0.12, "spin_in_s,_p_and_d": {"r²SCAN": "0.001 0.002 0.001", "LAK": "0.001 0.002 0.001", "HSE06": "0.001 0.002 0.001"}, "isotropic_coupling_MHz": {"HSE06": 17.7}, "principal_values_MHz": {"HSE06": [15.8, 16.1, 21.0]}}], "ESR_pattern's_standard_deviation_mT": {"whole": {"r²SCAN": 49.7, "LAK": 51.3, "HSE06": 52.8}, "without_the_nucleus_that_adds_most": {"r²SCAN": 22.7, "LAK": 22.1, "HSE06": 24.1}}, "run_times": ["r²SCAN single point with spin, and hyperfine couplings, in VASP (174 atoms): 1,658 s on 16 vCPUs (AMD EPYC).", "LAK single point with spin, and hyperfine couplings, in VASP (174 atoms): 2,257 s on 16 vCPUs (Intel Xeon).", "HSE06 single point with spin, and hyperfine couplings, in VASP (174 atoms): 4,746 s on 32 vCPUs (Intel Xeon)."]}